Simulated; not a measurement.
{"formula": "KRhF4", "space_group": "C2/c", "property": "electric field gradients and quadrupole couplings", "method": {"name": "r²SCAN", "program": "dft", "known_error": "In our tests on 74 crystals, 83 quadrupole couplings of various elements lay typically 10% from the measured ones, and within 25% four times in five, though small ones can be far off."}, "notes": ["The gradients are for atoms at rest. Vzz is the tensor's principal value of largest size. A coupling is the size of eQVzz/h, for the isotope's tabulated quadrupole moment Q (Stone, IAEA, INDC(NDS)-0833, 2021). A site's number counts its element's sites in the structure's order.", "The remaining notes are on the crystal's structure and ground state.", "In our tests on compounds of Rh, Ir, Pd, Pt or Au with oxygen or a halogen, the gap in r²SCAN was typically 30 to 50% narrower than HSE06's, which may itself be too wide."], "values": {"sites": {"K": {"Vzz_1e21_V_per_m2": 0.84, "asymmetry": 0.58, "Vzz_axis": "at 79° to its shortest bond (to F)", "isotope": "39K", "quadrupole_coupling_size_MHz": 1.23, "highest_NQR_line_MHz": 0.648}, "Rh": {"Vzz_1e21_V_per_m2": -10.3, "asymmetry": 0.13}, "F1": {"Vzz_1e21_V_per_m2": 15.5, "asymmetry": 0.01}, "F2": {"Vzz_1e21_V_per_m2": 16.8, "asymmetry": 0.74}}}, "structure": {"cell": {"a": 13.917, "b": 5.138, "c": 5.147, "beta": 112.49}, "sites": [["K", "4e", 0, 0.2373, 0.25], ["Rh", "4c", 0.25, 0.25, 0], ["F", "8f", 0.1013, 0.3254, 0.8891], ["F", "8f", 0.2082, 0.0844, 0.6239]], "relaxed_in": "r²SCAN", "starting_structure": "a calculated one from the Open Quantum Materials Database"}, "ground_state": {"method": "r²SCAN", "program": "dft", "energy_above_hull_meV_per_atom": 10, "magnetic_order": "none"}, "run_times": {"this_property": ["r²SCAN single point with electric field gradients (12 atoms, 200 k-points): 20 s on 4 vCPUs (Intel Xeon)."]}}